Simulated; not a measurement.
{"fragment": "Al(CH3)3", "formula": "AlC3H9", "covered_by": "iPr-dad*, 2 in the cell, or 1.2 a nm²", "abbreviations": {"iPr-dad": "1,4-diisopropyl-1,4-diazabutadiene, C8H16N2"}, "face": "NiAl(110)", "about": "Part of a network of reactions for the thermal atomic layer deposition of NiAl on itself. The slab was cut from the crystal at rev-vdW-DF2's lattice (a = 2.881 Å), and is 6.2 Å thick, with its lowest 50% of atoms held and Al and Ni outermost. In rev-vdW-DF2 it had the lowest surface energy of 8 endings of 5 low-index faces that aren't polar, each in its smallest cell, at chemical potentials midway between those of the film's equilibria with its two neighbouring solids. In rev-vdW-DF2's tests of this slab with Cl, CO and an adatom, a finer k-mesh than the energies' moved an energy of adsorption by up to 0.02 eV (1.2%), a wider cell (where the site was the same) by 0.01 eV (1.1%), and more held layers by 0.04 eV (2.9%), where the percentages are of those energies' mean size.", "method": "Plane-wave PAW DFT in our DFT code. rev-vdW-DF2 made the structures and vibrations, from starts that learned potentials proposed, and r²SCAN+rVV10, optB88-vdW and RPBE are single points on those structures. optB88-vdW is close kin to rev-vdW-DF2, so their agreement shows little. RPBE has no dispersion, so it binds large fragments too weakly, to the slab and to each other. A star marks what is adsorbed. Energies are electronic, with no zero-point energy unless they say so. PET-MAD ran with D3 dispersion. The slab is Al56Ni56, with its lowest 56 atoms held, in a cell of 1.64 nm² by 27.5 Å, with a dipole correction. Its k-mesh is 2×2 shifted for structures and 3×3 for energies, which are extrapolated from a Gaussian smearing of 0.2 eV. Each energy had a search for lower electronic states. rev-vdW-DF2's also tested for a magnet, and the other methods have spin only where it found one. In a bond or a structure the slab's atoms are marked (s) and the layer's (l), and z is from the slab's highest atom under the layer alone. Atoms count as bonded within 1.22 times the sum of their covalent radii plus 0.1 Å, and hollows of different stacking aren't told apart. Wavenumbers are with the slab held still, so by the reduced mass the stretch of a bond to one of its atoms is too low, by up to about half where that atom is much the lighter. The layer is held still too, so the stretch of a heavy atom's bond to one of its light atoms can be several times too low. The layer's copies are spectators, and whatever the equation names is added to them. Every structure has that same count, which stay whole on the slab but are arranged anew, and its energy is taken against the layer alone, as its own search arranged it, which needn't be the lowest way. What is added can squeeze the spectators into the rest of a small cell, which can cost more than on a wide face at this coverage. Only a metal atom that is added, bare or in a complex, may bond to spectators, and not if one of its ligands is their like. Any other bond to one counts as another species, and so as another step. Whether such a layer would form, or last at a process's temperature, isn't tested here.", "the_layer_alone_in_rev-vdW-DF2": {"copies_by_their_bonds": {"C to 1 Ni; N to 1 Al; N to 1 Al and 1 Ni": 2}}, "known_errors": ["Against 9 binding energies of H, O and small molecules on Ru, Rh and Ir, derived from measurements, the mean absolute error was 0.33 eV (29% of the mean size) in rev-vdW-DF2, 0.49 (43%) in r²SCAN+rVV10, 0.33 (29%) in optB88-vdW and 0.29 (25%) in RPBE. In rev-vdW-DF2, all of them were too strong. RPBE's error is mostly that of NH₃ and two alkanes, which it binds too weakly or not at all. In rev-vdW-DF2, 7 differences between them of over 0.2 eV (0.61 on average) were 25% off, and 100% had the right sign. So rev-vdW-DF2 missed our pass mark (0.2 eV and 25%, with differences under 50% off and 85% right in sign). Trends between faces are barely tested. No measured case had a halogen, a precursor or a large ligand, or was on Mo or a compound.", "In all 26 whole reactions that were checked against tabulated enthalpies (of metal halides, carbonyls and RuO₄), all four methods put the way from the gaseous precursor to the film too far uphill, by a mean 1.6 to 1.9 eV a molecule (47% to 57% of the mean size). Their spread doesn't show this error, and how it's shared among the steps is unknown.", "That check is of clean faces. Among spectators only two values were checked, water's binding among O on Ru and CO's barrier to burning among O on Rh (with 0.44 of a layer, against the measured 0.5), and the mean absolute error was 0.18 eV (20% of the mean size) in rev-vdW-DF2, 0.33 (37%) in r²SCAN+rVV10, 0.18 (21%) in optB88-vdW and 0.27 (30%) in RPBE. These are too few for a pass.", "A lower arrangement may exist. A fragment that is no step's reactant has seldom had such a start.", "Of 161 random states and tops on covered faces, a search twice as long from another seed found one lower by over 0.1 eV for 29 (18%), by 1.12 eV at most, and only a higher one for 25. It found one for 1 of the 2 that had none.", "In 14 random cases with no spin in the narrower cells, VASP's r²SCAN+rVV10 gave the saddles' heights over their two ends within 0.008 eV of this program's on average (1.0% of their mean size), and 0.04 eV at worst."], "search": "The learned potential PET-MAD relaxed 56 starts, and then 48 changes to the lowest. The starts brought the free molecule down onto the layer or into a hole in it, or took its poses from the clean face, so a lower form may lie behind a barrier. Another learned potential relaxed the lowest again. DFT relaxed 5 of the proposed structures.", "reaction": "Al(CH3)3(g) → Al(CH3)3*", "its_energy_eV": {"covered": {"rev-vdW-DF2": -1.02, "r²SCAN+rVV10": -1.15, "optB88-vdW": -1.17, "RPBE": 0.47, "range": "1.64 eV, 172% of their mean size (0.15 eV without RPBE)", "signs": "differ, but only by RPBE's"}, "clean": {"rev-vdW-DF2": -0.91, "r²SCAN+rVV10": -1.08, "optB88-vdW": -0.93, "RPBE": 0.05}}, "rise_from_the_clean_face_eV": {"rev-vdW-DF2": -0.11, "r²SCAN+rVV10": -0.07, "optB88-vdW": -0.24, "RPBE": 0.42, "range": "0.66 eV, 314% of their mean size (0.17 eV without RPBE)", "signs": "differ, but only by RPBE's"}, "entrance": "PET-MAD pressed the molecule through the layer onto the slab and lifted it off in several ways, and DFT relaxed only the highest point of the lowest one or two, with the height of its centre held and springs that keep its bonds from stretching far, which can raise it. A point whose layer then moved by over 0.8 Å is passed over, so the easiest way in may be lower. It lay 6.1 Å from the slab, and at -0.16 eV against the free molecule in rev-vdW-DF2. So no clear barrier over the gas was seen, but the potential may hide one further in. The layer moved by up to 0.6 Å in that relaxation, so a point further in may lie higher.", "in_rev-vdW-DF2": {"bonded": "Al to 1 Al and 1 Ni", "bonded_on_the_clean_face": "Al to 2 Al and 2 Ni; C to 1 Al", "bonds_to_the_slab_Å": {"Al1–Ni(s)": [2.69], "Al1–Al(s)": [3.12]}, "own_bonds_Å": {"Al1–C2": 2.01, "Al1–C6": 2.02, "Al1–C10": 2.0}, "bader_charge_e": -0.15, "bader_charges_e": {"Al1": 2.16, "C2": -0.66, "C6": -0.69, "C10": -0.69}, "work_function_eV": {"the_layer_alone": 3.62, "with_it": 3.88}, "wavenumbers_cm-1": "43 57 88 100 119 130 154 169 172 197 215 226 492 529 536 554 577 597 666 688 698 1130 1144 1155 1381 1387 1390 1393 1397 1408 2874 2882 2886 2953 2958 2960 2984 2989 3005", "to_the_nearest_spectators_Å": ["H5–H(l) 2.23", "H9–H(l) 2.38"], "structure_Å": "Al1 0.00 0.00 2.29; C2 1.84 0.48 2.94; H3 2.18 1.47 2.59; H4 1.82 0.50 4.05; H5 2.61 -0.25 2.64; C6 -0.49 -1.87 2.88; H7 -0.32 -1.83 3.97; H8 0.08 -2.75 2.51; H9 -1.56 -2.06 2.71; C10 -1.41 1.22 3.03; H11 -1.35 2.28 2.73; H12 -2.43 0.88 2.81; H13 -1.29 1.19 4.13; Al(s) 0.26 -1.95 -0.13; Ni(s) 0.23 0.48 -0.34; H(l) 4.29 -1.64 2.17; H(l) -2.32 -4.18 1.92"}, "notes": ["Some of the clean face's values are from a cell of another width."], "run_times": ["a search for a fragment's layers with the learned potential PET-MAD (268 atoms): 5,467 s on 16 vCPUs (AMD EPYC).", "anneals by molecular dynamics, and relaxations with a learned potential, and not DFT (164 atoms): 91 s on one shared H100.", "relaxations with a learned potential, and not DFT, 2 runs (164 to 177 atoms): 1 to 2 s each on one shared H100.", "rev-vdW-DF2 relaxation of a slab in our DFT code, 9 runs (164 to 177 atoms): 320 to 945 s each on 16 vCPUs (AMD EPYC, Intel Xeon).", "rev-vdW-DF2 single point on a slab in our DFT code, with a search for lower electronic states, 7 runs (164 to 177 atoms): 57 to 855 s each on 16 vCPUs (AMD EPYC, Intel Xeon).", "a search for a fragment's poses with the learned potential PET-MAD (125 atoms): 1,481 s on 16 vCPUs (Intel Xeon).", "a search for a fragment's poses among spectators with the learned potential PET-MAD (177 atoms): 1,761 s on 16 vCPUs (AMD EPYC).", "r²SCAN+rVV10 single point on a slab in our DFT code, with a search for lower electronic states, 4 runs (164 to 177 atoms): 278 to 637 s each on 16 vCPUs (AMD EPYC, Intel Xeon).", "optB88-vdW single point on a slab in our DFT code, with a search for lower electronic states, 4 runs (164 to 177 atoms): 133 to 425 s each on 16 vCPUs (AMD EPYC, Intel Xeon).", "RPBE single point on a slab in our DFT code, with a search for lower electronic states, 4 runs (164 to 177 atoms): 116 to 378 s each on 16 vCPUs (AMD EPYC, Intel Xeon).", "rev-vdW-DF2 force constants of an adsorbate by finite differences in our DFT code, 3 runs (177 atoms): 708 to 3,362 s each on 16 vCPUs (AMD EPYC, Intel Xeon).", "rev-vdW-DF2 relaxation with a molecule's height held in our DFT code, with the learned potential PET-MAD choosing the steps, 2 runs (177 atoms): 242 to 317 s each on 16 vCPUs (AMD EPYC)."]}